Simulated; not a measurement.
{"formula": "Tl2InUI6", "space_group": "R3", "property": "relaxed structure and formation energy", "method": {"name": "r²SCAN+U (U = 1 eV on uranium)", "program": "dft", "known_error": "On oxides and halides of Ce and uranium in our tests, it missed measured formation enthalpies by 0.04 eV per atom on average."}, "notes": ["A learned potential took the relaxation's first steps, and DFT finished it. No distortion of lower symmetry was looked for, except any that an order of spins or orbitals brings, so the crystal may be unstable against one.", "The values with spin–orbit coupling rest on a further run, with no atom moved and the spins started along c. All the others leave it out.", "The hull is built from a list of measured and predicted phases of these elements, in the same method. Most of those were relaxed by a learned potential and then loosely by DFT, which in a few left the potential's cell as it was.", "The energies of the metals with a U, and of O₂, F₂ and Cl₂, each have a shift that is fitted to measured formation enthalpies.", "A label such as Tl1 counts that element's sites, in the structure's order.", "Our list of phases has no other structure of this formula, so none was compared.", "The moments on uranium are the spins alone, without the orbital moment, which opposes the spin and is usually as large or larger. The real moments on uranium, and their order, may be quite different, or they may vanish.", "Uranium has no stable isotope, so this crystal is radioactive.", "The formation energy isn't corrected for spin–orbit coupling.", "In our tests on UO₂, CeO₂ and CeF₃, the gap in r²SCAN+U was about 1 to 3 eV too narrow (against the measured gaps in Chen and Kaltsoyannis, J. Phys. Chem. C 126, 11426, 2022; Lukens et al., Chemical Science, 2023; and Itoh et al., Journal of Luminescence, 2009).", "With spin–orbit coupling a gap in r²SCAN+U is usually too narrow, so it needn't be nearer the real one than the gap without.", "r²SCAN+U can choose the wrong magnetic order, or give one to a crystal that really has none."], "caution": "Some of these results are doubtful; see the notes after them.", "structure": {"cell": {"a": 8.664, "c": 22.364}, "sites": [["Tl", "3a", 0, 0, 0], ["Tl", "3a", 0, 0, 0.4885], ["In", "3a", 0, 0, 0.1964], ["U", "3a", 0, 0, 0.6888], ["I", "9b", 0.009, 0.3866, 0.4321], ["I", "9b", 0.0525, 0.6805, 0.268]], "relaxed_in": "r²SCAN+U (U = 1 eV on uranium)", "before_relaxation": {"source": "a calculated one from the Alexandria database", "space_group": "R3", "cell": {"a": 8.65, "c": 22.655}, "sites": [["Tl", "3a", 0, 0, 0], ["Tl", "3a", 0, 0, 0.4904], ["In", "3a", 0, 0, 0.1949], ["U", "3a", 0, 0, 0.6886], ["I", "9b", 0.0115, 0.3867, 0.4308], ["I", "9b", 0.0559, 0.6849, 0.2698]]}}, "values": {"formation_energy_eV_per_atom": -0.91, "energy_above_hull_meV_per_atom": 40, "band_gap_eV": 2.12, "gap_is_direct": false, "least_direct_gap_eV": 2.24, "density_g_per_cm3": 5.22, "volume_Å3_per_atom": 48.46, "magnetic_order": "ferromagnetic", "kind_of_order_is_decided_in_this_method": false, "net_moment_μB_per_formula_unit": 3.0, "band_gap_with_spin_orbit_eV": 1.82, "dimensions_of_bonding": 3, "is_polar": true, "nearest_neighbours_Å": {"U–I": 3.15, "In–I": 3.42, "Tl–I": 3.51}, "neighbours": {"Tl1": "6 I (3 at 3.51 and 3 at 3.54 Å) [TlI₆ octahedron, angles 77 to 104°]", "Tl2": "6 I (3 at 3.54 and 3 at 3.55 Å) [TlI₆ octahedron, angles 75 to 108°]", "In": "6 I (3 at 3.42 and 3 at 3.52 Å) [InI₆ octahedron, angles 86 to 100°]", "U": "6 I (3 at 3.15 and 3 at 3.17 Å) [UI₆ octahedron, angles 86 to 93°]", "I1": "1 U at 3.15 Å, 1 In at 3.52 Å and 2 Tl at 3.54 Å", "I2": "1 U at 3.17 Å, 1 In at 3.42 Å and 2 Tl at 3.51 and 3.55 Å"}, "lowest_mixture_of_other_formulas": [{"formula": "Tl2UI5", "space_group": "Pnma", "share_of_atoms": 0.8, "formation_energy_eV_per_atom": -1.053, "structure_is_from": "Alexandria"}, {"formula": "InI", "space_group": "Cmcm", "share_of_atoms": 0.2, "formation_energy_eV_per_atom": -0.543, "structure_is_from": "the Materials Project"}], "energy_above_that_mixture_meV_per_atom": 40}, "notes_on_the_results": {"notes": ["Through its 6 I, Tl1 shares a face with 1 In, edges with 3 U, and corners with 6 Tl (Tl–I–Tl 119 to 130°) and 3 In. Through its 6 I, Tl2 shares a face with 1 U, edges with 3 In, and corners with 6 Tl (Tl–I–Tl 119 to 130°) and 3 U. Through its 6 I, In shares a face with 1 Tl, edges with 3 Tl, and corners with 3 Tl and 6 U. Through its 6 I, U shares a face with 1 Tl, edges with 3 Tl, and corners with 3 Tl and 6 In.", "The formation energy is relative to hcp Tl, tetragonal In, uranium's fitted energy and solid I₂.", "The magnetic order is undecided, since the lowest states are too close to rank with confidence. The spins lie 8.7 Å or more apart and hardly couple, so they would be paramagnetic at all but the lowest temperatures.", "The gap depends on the order: in r²SCAN+U and on the same k-points, another state, with opposed spins and no net moment, has a gap that is 0.17 eV wider.", "Occupations of the f shells' natural orbitals, out of 1 for each spin, with U = 1 eV on uranium: U, majority 1.00 × 3, 0.04 × 3, 0.00 and minority 0.03 × 3, 0.01 × 3, 0.00. These 5f orbitals are found without spin–orbit coupling, which would mix them, so the real states are combinations of them.", "The electrons with a U may settle in several states, and this is the lowest that a search found in this cell.", "The band gap is indirect, from the zone-boundary point k = (0, 0, 1.5) to the zone-boundary point k = (0.5, 0, 0.5). Both edges of the gap belong to the majority spin. The least direct gap within one spin lies at the zone-boundary point k = (0.5, 0, 0.5). Here k is in the reciprocal axes of the conventional cell."]}, "run_times": {"relaxation_and_ground_state": ["The learned potential PET-OMat, first guess at the structure, which DFT may not use (10 atoms): 9 s on 4 vCPUs (Intel Xeon).", "r²SCAN+U single point, 7 runs (10 atoms): from 19 s (16 k-points, spin-polarised, light settings) to 4.0 min (25 k-points, spin-polarised) on 4 vCPUs (Intel Xeon), summing to 7.8 min.", "r²SCAN+U single point, 3 runs (20 atoms, spin-polarised, light settings): from 18 s to 57 s (both of those: 16 k-points) on 16 vCPUs, summing to 96 s.", "r²SCAN+U search for the lowest filling of the orbitals, 2 runs (10 atoms, 9 k-points, spin-polarised, light settings): 36 to 50 s each on 4 vCPUs (Intel Xeon).", "r²SCAN+U relaxation, 4 runs (spin-polarised): from 2.2 min (10 atoms, 98 k-points, 2 steps) to 5.1 min (20 atoms, 64 k-points, 2 steps) on 16 vCPUs, summing to 15 min.", "r²SCAN+U single point with band energies, 2 runs (10 atoms, 128 k-points, spin-polarised): 37 s (bands at 33 k-points) and 71 s (bands at 43 k-points) on 16 vCPUs.", "r²SCAN+U single point with band energies (10 atoms, 16 k-points, bands at 10 k-points, spin-polarised): 72 s on 4 vCPUs (Intel Xeon).", "r²SCAN+U+SOC single point with band energies, 2 runs (10 atoms, 16 k-points): 54 s (bands at 10 k-points) and 20 min (with a search for the band edges over many further k-points) on 16 vCPUs.", "Together these used 11 vCPU-hours."]}}